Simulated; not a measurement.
{"formula": "Sc6BiAs2Te3", "space_group": "C2/m", "property": "relaxed structure and formation energy", "method": {"name": "r²SCAN", "program": "dft", "known_error": "On compounds other than oxides and halides in our tests, it missed measured formation enthalpies by 0.06 eV per atom and volumes by 1.6% on average. Its competing phases and elements may have used any of our builds. Put on one zero, their energies agreed within 0.13 meV per atom in nine of ten, but about one magnetic run in fifty ended in another state."}, "notes": ["A learned potential took the relaxation's first steps, and DFT finished it. No distortion of lower symmetry was looked for, except any that an order of spins or orbitals brings, so the crystal may be unstable against one.", "The values with spin–orbit coupling rest on a further run, with no atom moved. All the others leave it out.", "The hull is built from a list of measured and predicted phases of these elements, in the same method. Most of those were relaxed by a learned potential and then loosely by DFT, which in a few left the potential's cell as it was.", "In our tests the cohesive energies of 22 transition metals missed by 0.4 eV per atom on average, and a compound carries its elements' errors in proportion.", "Without spin–orbit coupling, which lowers free atoms of Tl, Pb, Bi and Po, the cohesive energy is too high.", "The states at the Fermi level are averaged over about 0.1 eV.", "A label such as Sc1 counts that element's sites, in the structure's order.", "Our list of phases has no other structure of this formula, so none was compared."], "structure": {"cell": {"a": 17.888, "b": 4.05, "c": 8.23, "beta": 103.81}, "sites": [["Sc", "4i", 0.1715, 0, 0.1208], ["Sc", "4i", 0.1769, 0, 0.5667], ["Sc", "4i", 0.4851, 0, 0.7418], ["Bi", "2a", 0, 0, 0], ["As", "4i", 0.3313, 0, 0.6612], ["Te", "2c", 0, 0, 0.5], ["Te", "4i", 0.3379, 0, 0.165]], "relaxed_in": "r²SCAN", "before_relaxation": {"source": "a calculated one from the Alexandria database", "space_group": "C2/m", "cell": {"a": 17.925, "b": 4.056, "c": 8.237, "beta": 103.72}, "sites": [["Sc", "4i", 0.1727, 0, 0.1201], ["Sc", "4i", 0.1765, 0, 0.5673], ["Sc", "4i", 0.4843, 0, 0.7404], ["Bi", "2a", 0, 0, 0], ["As", "4i", 0.3308, 0, 0.6612], ["Te", "2c", 0, 0, 0.5], ["Te", "4i", 0.3391, 0, 0.1653]]}}, "values": {"formation_energy_eV_per_atom": -1.356, "energy_above_hull_meV_per_atom": 47, "cohesive_energy_eV_per_atom": 4.61, "band_gap_eV": 0.0, "states_at_fermi_level_per_eV_per_atom": 0.39, "unenhanced_sommerfeld_coefficient_mJ_per_K2_per_mol_of_atoms": 0.92, "density_g_per_cm3": 5.8, "volume_Å3_per_atom": 24.13, "magnetic_order": "none", "formation_energy_with_spin_orbit_eV_per_atom": -1.347, "band_gap_with_spin_orbit_eV": 0.0, "states_at_fermi_level_with_spin_orbit_per_eV_per_atom": 0.39, "dimensions_of_bonding": 3, "is_polar": false, "nearest_neighbours_Å": {"Sc–As": 2.67, "Sc–Bi": 2.9, "Sc–Te": 2.9}, "neighbours": {"Sc1": "2 As at 2.71 Å, 3 Te (1 at 2.91 and 2 at 3.08 Å), 1 Bi at 2.99 Å and 1 Sc at 3.65 Å", "Sc2": "3 As (1 at 2.68 and 2 at 2.74 Å), 3 Te (2 at 3.05 and 1 at 3.08 Å) and 3 Sc (1 at 3.65 and 2 at 3.68 Å) [ScAs₃Te₃ octahedron, angles 82 to 95°]", "Sc3": "1 As at 2.67 Å, 3 Te (2 at 2.90 and 1 at 3.08 Å) and 2 Bi at 2.90 Å [ScAsTe₃, with angles of 85, 89, 95 and 180°]", "Bi": "6 Sc (4 at 2.90 and 2 at 2.99 Å) [octahedron, angles 81 to 99°]", "As": "6 Sc at 2.67 to 2.74 Å", "Te1": "6 Sc (4 at 2.90 and 2 at 3.08 Å)", "Te2": "6 Sc (1 at 2.91, 2 at 3.05 and 3 at 3.08 Å)"}, "lowest_mixture_of_other_formulas": [{"formula": "Sc2AsTe", "space_group": "P6_3/mmc", "share_of_atoms": 0.667, "formation_energy_eV_per_atom": -1.547, "structure_is_by_analogy": true}, {"formula": "Sc2BiTe", "space_group": "Pbcm", "share_of_atoms": 0.333, "formation_energy_eV_per_atom": -1.113, "structure_is_from": "OQMD"}], "energy_above_that_mixture_meV_per_atom": 47}, "notes_on_the_results": {"notes": ["Through its 2 As and 3 Te, Sc1 shares edges with 8 Sc, and corners with 9 Sc (Sc–As/Te–Sc 91 to 176°). Through its 3 As and 3 Te, Sc2 shares edges with 12 Sc, and corners with 6 Sc (Sc–As/Te–Sc 172 to 180°). Through its 1 As and 3 Te, Sc3 shares edges with 5 Sc, and corners with 10 Sc (Sc–As/Te–Sc 89 to 180°). That count leaves out Bi.", "The formation energy is relative to hcp Sc (ferromagnetic in r²SCAN, unlike the real metal; the moments lower that metal by about 40 meV per Sc atom), rhombohedral Bi, black As (not its usual form) and trigonal Te.", "No lower state came from starting with parallel or opposed spins."]}, "run_times": {"relaxation_and_ground_state": ["The learned potential PET-MAD, first guess at the structure, which DFT may not use (12 atoms): 12 s on 4 vCPUs (AMD EPYC).", "r²SCAN single point, 4 runs (12 atoms): from 16 s (36 k-points, spin-polarised) to 23 s (150 k-points, light settings) on 4 vCPUs (AMD EPYC), summing to 79 s.", "r²SCAN single point, 9 runs: from 11 s (12 atoms, 135 k-points, spin-polarised, light settings) to 40 s (24 atoms, 72 k-points, spin-polarised, light settings) on 16 vCPUs (AMD EPYC), summing to 2.8 min.", "r²SCAN relaxation (12 atoms, 135 k-points, 5 steps): 15 s on 16 vCPUs (AMD EPYC).", "r²SCAN single point with band energies (12 atoms, 160 k-points, bands at 225 k-points): 20 s on 16 vCPUs (AMD EPYC).", "r²SCAN single point with density of states (12 atoms, 80 k-points, 640-point k-mesh for the density of states): 18 s on 16 vCPUs (AMD EPYC).", "r²SCAN+SOC single point with density of states (12 atoms, 80 k-points, 640-point k-mesh for the density of states): 64 s on 16 vCPUs (AMD EPYC).", "Together these used 82 vCPU-minutes."]}}